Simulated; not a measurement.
{"formula": "Fr2CuAmCl6", "space_group": "Fm-3m", "property": "band gap", "method": {"name": "HSE06, without phonons or spin–orbit coupling", "program": "our DFT code", "known_error": "We have no test on such magnets, and in our tests on four magnetic dioxides of actinides HSE06 missed the measured gap by 0.3 eV on average."}, "notes": ["With americium this gap may depend on the code: in our one test, of its diiodide, VASP's was 0.4 eV narrower than our DFT code's.", "HSE06 with spin–orbit coupling isn't set up here for magnets.", "Spin–orbit coupling, which is left out, splits a partly filled f shell, and may change this gap markedly.", "The remaining notes are on the crystal's structure and ground state.", "Nearly all the compounds of Am and Fr from which the hull is built are copies of like elements' compounds, so a missing competing phase is likelier than usual.", "r²SCAN binds monovalent Cu in halides too weakly against divalent Cu and the metal, by 0.3 to 0.5 eV for each Cu atom in our tests against measurement. So it makes the real CuCl, CuBr and CuI unstable, and halides with less Cu too stable.", "A partly filled 5f shell has several states in r²SCAN, and a calculation can end in one that is up to 0.1 eV per atom above the lowest, with another gap and another ranking of the magnetic orders. In our tests, r²SCAN's volumes for metals with moments on americium ran from 4 to 15% too large. In our tests against measurement, r²SCAN bound trivalent americium too weakly, by about 0.8 eV for each Am atom, and tetravalent by 0.4. So it can make americium divalent where it really isn't.", "The ground state's moments on americium are the spins alone, without the orbital moments that spin–orbit coupling brings. In trivalent americium, the usual kind, the orbital moment cancels the spin, so americium may really have no moment.", "DFT can miss strong correlation in the 5f bands of americium, so the real states at the Fermi level may be quite different.", "Without a U, r²SCAN+rVV10 can turn an insulating oxide or halide with moments into a metal.", "r²SCAN+rVV10 can give a metal moments that are too large, or that the real one lacks, and can choose the wrong order."], "caution": "The crystal's structure or ground state is in some doubt; see the notes after the results.", "values": {"band_gap_eV": 1.22, "gap_type": "direct", "valence_top_at": "L", "conduction_bottom_at": "L", "least_direct_gap_eV": 1.22, "band_gap_with_spin_orbit_eV": null}, "structure": {"cell": {"a": 10.482}, "sites": [["Fr", "8c", 0.25, 0.25, 0.25], ["Cu", "4a", 0, 0, 0], ["Am", "4b", 0.5, 0.5, 0.5], ["Cl", "24e", 0.2395, 0, 0]], "relaxed_in": "r²SCAN+rVV10", "starting_structure": "a guess, made by putting other elements into another crystal's structure, with its cell estimated from like compounds, by learned potentials and a fit to DFT's volumes"}, "ground_state": {"method": "r²SCAN+rVV10", "program": "our DFT code", "energy_above_hull_meV_per_atom": 1, "band_gap_eV": 0.0, "band_gap_with_spin_orbit_eV": 0.0, "magnetic_order": "ferromagnetic"}, "notes_on_the_results": {"notes": ["Both edges belong to the majority spin.", "The structure was relaxed as a metal's, since r²SCAN+rVV10 leaves it no gap.", "The remaining notes are on the crystal's structure and ground state.", "One compound that might be among its lowest competing phases, Fr₃Am₅Cl₁₈ (structure by analogy, space group P-6, with 26 atoms in its primitive cell), went uncalculated, so the energy above the hull may be too low.", "A distortion to a lower symmetry strains the crystal by up to 0.6% and shifts atoms by up to 0.02 Å, which is averaged out in the structure that is given."]}, "run_times": {"this_property": ["Our DFT code, HSE06 single point with band energies, 2 runs (10 atoms, 4×4×4 k-mesh, bands at 3 k-points, spin-polarised): 4.8 to 5.3 min each on 32 vCPUs (Intel Xeon).", "Our DFT code, PBEsol+U single point, 5 runs (10 atoms, 2×2×2 k-mesh, spin-polarised): 8 to 63 s each on 4 vCPUs (Intel Xeon), summing to 2.0 min.", "Our DFT code, PBEsol+U search for the lowest filling of the orbitals (10 atoms, 2×2×2 k-mesh, spin-polarised, light settings): 2.2 min on 4 vCPUs (Intel Xeon).", "Together these used 5.7 vCPU-hours."]}}